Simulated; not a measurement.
{"formula": "TiNiSn", "space_group": "Pnma", "property": "Bader charges", "method": {"name": "r²SCAN, with Bader's analysis of the density", "program": "our DFT code", "known_error": "In our tests on over 100 crystals, our DFT code's and VASP's mean charges of an element differed by 0.01 e in the median, and by about 0.3 e at most, in perchlorates, where our DFT code's match a calculation with all the electrons."}, "notes": ["A Bader charge is not an oxidation state: in a salt it's usually smaller, and in an alloy it also counts how the atoms share the space.", "Our own script averages the atoms' charges, and gives any maximum of the density on a bond between two like atoms of a non-metal or metalloid to those atoms.", "Electrons between the atoms, as in an electride, count as an atom's unless the density has a maximum there.", "The values leave out spin–orbit coupling."], "caution": "The crystal's structure or ground state is in some doubt; see the notes after the results.", "structure": {"cell": {"a": 6.494, "b": 4.169, "c": 7.313}, "sites": [["Ti", "4c", 0.0045, 0.25, 0.2338], ["Ni", "4c", 0.1325, 0.25, 0.572], ["Sn", "4c", 0.2399, 0.25, 0.9085]], "relaxed_in": "r²SCAN", "starting_structure": "a guess, made by putting other elements into a known structure and scaling its cell"}, "values": {"mean_charges_e": {"Ti": 1.3, "Ni": -0.67, "Sn": -0.63}, "mean_basin_volumes_Å3": {"Ti": 11.5, "Ni": 14.9, "Sn": 23.1}}, "ground_state": {"method": "r²SCAN", "program": "our DFT code", "energy_above_hull_meV_per_atom": 232, "magnetic_order": "none"}, "notes_on_the_results": {"notes": ["The remaining notes are on the crystal's structure and ground state.", "Started from a learned potential's guess instead, DFT relaxes the crystal into another form, with space group P6_3/mmc and 15.87 Å³ per atom, which is 40 meV per atom lower.", "The crystal lies 232 meV per atom above another structure of this formula, one from the Materials Project in space group F-43m."]}, "run_times": {"this_property": ["Our DFT code, r²SCAN single point with Bader charges (12 atoms, 450 k-points): 39 s on 4 vCPUs (AMD EPYC)."]}}